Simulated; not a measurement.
{"material": "amorphous Si₆₇Ca₃₃ oxide", "family": "silicate glasses and oxynitrides", "design": {"base": "Si", "second": "Ca", "second_percent": 33, "third": null, "third_percent": 0, "fourth": null, "fourth_percent": 0, "nitrogen": 0}, "nominal_atomic_percent": {"Ca": 12.36, "O": 62.55, "Si": 25.09}, "method": "One cell of this glass, which learned potentials quenched from the melt and DFT then relaxed. One cell's values scatter about the glass's. Springs kept the hot anions from pairing. So fast a quench leaves more disorder than a real glass has, and the composition may really crystallise or unmix. VASP then calculated the cells in r²SCAN+rVV10 at one k-point, without spin. A cell counts as relaxed if no force is over 0.15 eV/Å. A learned potential proposes how the ions follow a strain or a field, and directions in which it slides are pinned. That can leave one cell's modulus a fifth too high. The moduli are Voigt's averages, an upper bound. Neighbours are counted within 1.32 times the cation's usual distance to its three nearest anions, and their means are over the cations. The mean bond length averages each kind of bond's median. The formation energy is from the elements' crystals and molecules, whose runs had their own cutoff and k-meshes, with no correction. The electrons' responses are plain r²SCAN's. The spectrum is of independent electrons on a finer mesh, with the empty bands raised by HSE06's shift. Tauc's line is fitted where α is 30,000 to 200,000 per cm, and no gap is given where it ends well below the cells' lowest transitions. The index is at 633 nm, from ε∞ in a finite field, with that spectrum's dispersion.", "check_against_measurements": {"summary": "Against measurements on dense films and bulk glasses of oxides and oxynitrides, this method's mean error, and its root-mean-square error in a change, were: density 1% low and 5% (45 cases); Young's modulus 18% low and 21% (29 cases); index 1% high and 3% (34 cases); dielectric constant κ 3% low and 37% (76 cases); Tauc gap 13% low and 23% (31 cases, and 1 with no value). Over amorphous materials of all sorts, they were 1% high and 2% for 50 bond lengths, and 1% high and 13% for 53 coordination numbers. No formation energy or thermal conductivity was compared.", "properties": {"density": {"bar": "met", "least_change_taken_as_resolved": "12%"}, "Young's modulus": {"bar": "missed, with an error in a change of 21% (23% among films), against a bar of 11% and 64% for predicting no change", "least_change_taken_as_resolved": "26%"}, "refractive index": {"bar": "missed, with an error in a change of 4.1% among films, against a bar of 3.5% and 19% for predicting no change", "least_change_taken_as_resolved": "7%"}, "dielectric constant κ": {"bar": "missed, with an error in a change of 37% (45% among films), against a bar of 15% and 90% for predicting no change", "least_change_taken_as_resolved": "57%"}, "Tauc gap": {"bar": "missed, with an error in a change of 23%, against a bar of 9% and 39% for predicting no change", "least_change_taken_as_resolved": "26%"}, "mean bond length": {"bar": "missed, with an error in a change of 2.7% among films, against a bar of 2% and 22% for predicting no change", "least_change_taken_as_resolved": "4%"}, "mean coordination number": {"bar": "missed, with an error in a change of 13% (15% among films), against a bar of 10% and 69% for predicting no change", "least_change_taken_as_resolved": "17%"}}}, "atoms_in_the_cell": {"Ca": 13, "O": 63, "Si": 25}, "density_g_per_cm3": 2.698, "youngs_modulus_gpa": 70.404, "mean_coordination": 4.763, "mean_bond_length_angstrom": 1.967, "formation_energy_ev_per_atom": -3.152, "bulk_modulus_gpa": 55.151, "shear_modulus_gpa": 27.347, "failures": [], "structure_from_the_learned_potential": {"cubic_cell_side_angstrom": 11.149, "positions_angstrom": {"Ca": [[0.843, 7.684, 1.988], [1.475, 2.349, 3.174], [6.55, 1.354, 6.237], [6.063, 4.592, 8.06], [4.864, 0.441, 9.566], [6.101, 6.827, 2.944], [8.199, 7.55, 10.474], [3.943, 8.055, 0.52], [9.956, 7.344, 7.689], [10.724, 4.167, 0.646], [3.442, 8.248, 4.175], [2.816, 4.589, 10.335], [8.727, 1.377, 9.235]], "O": [[2.564, 9.235, 2.069], [3.381, 0.61, 2.46], [3.081, 4.375, 5.652], [5.937, 7.04, 7.683], [3.478, 10.701, 4.875], [8.384, 8.754, 8.498], [9.091, 3.252, 10.419], [4.171, 2.592, 10.379], [5.596, 3.478, 5.908], [0.339, 1.642, 4.895], [8.553, 4.585, 5.893], [5.892, 9.457, 8.837], [5.852, 7.351, 10.439], [5.883, 2.266, 1.331], [6.446, 3.895, 10.418], [11.128, 8.533, 6.282], [4.596, 0.436, 7.189], [10.286, 6.37, 5.127], [3.804, 6.574, 2.329], [6.538, 10.808, 1.492], [7.609, 2.926, 7.754], [1.327, 8.127, 8.619], [1.324, 2.361, 8.146], [3.861, 10.364, 0.09], [3.802, 2.145, 4.442], [1.178, 4.891, 7.409], [10.208, 8.613, 3.721], [10.572, 0.729, 7.297], [8.982, 2.06, 5.783], [5.345, 8.966, 2.874], [0.945, 0.032, 9.319], [10.867, 2.232, 1.81], [10.404, 6.085, 1.918], [10.464, 7.104, 9.916], [4.557, 4.561, 0.912], [6.696, 9.205, 6.405], [6.891, 0.943, 10.437], [10.215, 0.37, 11.109], [9.613, 10.831, 5.077], [7.896, 7.001, 5.854], [3.733, 4.812, 8.256], [1.35, 7.503, 4.14], [2.774, 6.768, 6.763], [8.028, 5.551, 9.332], [1.516, 0.224, 0.792], [7.993, 7.487, 1.631], [8.367, 1.499, 1.495], [1.962, 0.185, 6.907], [1.845, 6.955, 11.024], [7.549, 0.113, 7.783], [7.809, 9.814, 3.579], [0.691, 4.148, 9.877], [2.231, 4.271, 2.081], [0.477, 9.178, 10.961], [3.294, 9.185, 6.868], [8.286, 5.054, 0.859], [5.741, 0.314, 3.89], [3.79, 7.864, 9.03], [4.603, 4.438, 3.532], [5.385, 7.22, 5.055], [8.218, 5.711, 3.492], [10.158, 3.542, 7.741], [10.035, 10.869, 2.466]], "Si": [[8.845, 3.317, 6.824], [9.409, 10.027, 3.704], [0.755, 7.743, 10.124], [4.146, 0.664, 3.883], [11.128, 7.808, 4.891], [7.262, 9.717, 7.881], [2.746, 5.153, 7.041], [0.511, 10.795, 10.815], [5.423, 7.894, 9.017], [6.934, 1.092, 0.866], [2.886, 10.627, 1.33], [0.5, 3.751, 8.348], [8.819, 6.167, 1.969], [5.258, 3.247, 0.191], [4.357, 3.648, 4.947], [3.663, 4.959, 2.273], [3.406, 10.776, 6.529], [8.019, 4.427, 10.477], [0.92, 0.826, 7.909], [9.9, 1.018, 1.486], [8.759, 5.901, 5.015], [10.273, 1.031, 5.674], [6.364, 10.179, 2.958], [6.411, 7.625, 6.178], [2.716, 7.999, 7.8]]}}, "structure_relaxed_by_dft": {"cubic_cell_side_angstrom": 11.114, "positions_angstrom": {"Ca": [[0.869, 7.633, 1.996], [1.475, 2.341, 3.163], [6.532, 1.352, 6.208], [6.042, 4.582, 8.025], [4.84, 0.452, 9.537], [6.073, 6.796, 2.919], [8.177, 7.521, 10.451], [3.931, 8.025, 0.511], [9.916, 7.288, 7.681], [10.693, 4.166, 0.64], [3.436, 8.217, 4.171], [2.81, 4.572, 10.316], [8.705, 1.369, 9.208]], "O": [[2.55, 9.214, 2.069], [3.39, 0.613, 2.437], [3.065, 4.352, 5.627], [5.924, 7.024, 7.652], [3.47, 10.664, 4.851], [8.35, 8.717, 8.465], [9.074, 3.242, 10.39], [4.151, 2.586, 10.365], [5.595, 3.481, 5.893], [0.342, 1.624, 4.875], [8.466, 4.594, 5.907], [5.868, 9.436, 8.807], [5.848, 7.321, 10.414], [5.868, 2.274, 1.348], [6.428, 3.892, 10.375], [11.105, 8.475, 6.286], [4.587, 0.453, 7.159], [10.264, 6.314, 5.112], [3.769, 6.568, 2.327], [6.51, 10.765, 1.476], [7.572, 2.899, 7.748], [1.319, 8.093, 8.604], [1.304, 2.358, 8.123], [3.839, 10.326, 0.07], [3.805, 2.14, 4.427], [1.162, 4.888, 7.367], [10.191, 8.566, 3.723], [10.52, 0.726, 7.276], [8.949, 2.076, 5.748], [5.318, 8.927, 2.862], [0.947, 0.02, 9.284], [10.836, 2.236, 1.807], [10.379, 6.061, 1.924], [10.423, 7.06, 9.904], [4.565, 4.577, 0.91], [6.654, 9.195, 6.373], [6.867, 0.96, 10.406], [10.17, 0.37, 11.072], [9.563, 10.793, 5.064], [7.891, 7.024, 5.817], [3.715, 4.787, 8.234], [1.364, 7.444, 4.14], [2.779, 6.751, 6.738], [8.011, 5.536, 9.264], [1.506, 0.235, 0.788], [7.974, 7.486, 1.641], [8.336, 1.496, 1.524], [1.948, 0.193, 6.869], [1.844, 6.922, 11.003], [7.541, 0.123, 7.751], [7.791, 9.746, 3.552], [0.691, 4.162, 9.844], [2.23, 4.244, 2.058], [0.467, 9.144, 10.938], [3.293, 9.165, 6.863], [8.259, 5.071, 0.831], [5.742, 0.304, 3.878], [3.781, 7.827, 9.016], [4.602, 4.438, 3.519], [5.37, 7.174, 5.028], [8.185, 5.684, 3.479], [10.113, 3.55, 7.717], [10.02, 10.821, 2.456]], "Si": [[8.795, 3.315, 6.812], [9.388, 9.976, 3.693], [0.747, 7.707, 10.106], [4.146, 0.66, 3.864], [11.109, 7.755, 4.892], [7.237, 9.695, 7.849], [2.736, 5.139, 7.012], [0.502, 10.76, 10.78], [5.412, 7.869, 8.992], [6.91, 1.094, 0.874], [2.875, 10.599, 1.32], [0.49, 3.754, 8.318], [8.794, 6.157, 1.968], [5.25, 3.247, 0.197], [4.354, 3.641, 4.929], [3.652, 4.952, 2.262], [3.397, 10.75, 6.505], [8.0, 4.42, 10.422], [0.909, 0.821, 7.879], [9.87, 1.015, 1.491], [8.726, 5.885, 5.004], [10.228, 1.029, 5.652], [6.35, 10.131, 2.943], [6.391, 7.609, 6.147], [2.708, 7.975, 7.784]]}}, "run_times": ["melt and quench on the learned potential PET-MAD-S 1.6 (with VASP's single points, to correct its pressure), 6 runs (99 to 101 atoms): 5,994 to 7,785 s each on 4 vCPUs (AMD EPYC).", "r²SCAN+rVV10 relaxation in VASP, 6 runs (99 to 101 atoms): 273 to 1,061 s each on 16 vCPUs (AMD EPYC, Intel Xeon).", "r²SCAN response to a field in VASP, 4 runs (99 to 101 atoms): 847 to 1,763 s each on 16 vCPUs (AMD EPYC, Intel Xeon).", "r²SCAN+rVV10 force constants in VASP, 4 runs (99 to 101 atoms): 529 to 821 s each on 16 vCPUs (AMD EPYC, Intel Xeon).", "r²SCAN+rVV10 elastic constants in VASP, 6 runs (99 to 101 atoms): 810 to 1,422 s each on 16 vCPUs (AMD EPYC).", "HSE06 levels in VASP, 4 runs (99 to 101 atoms): 155 to 305 s each on 16 vCPUs (AMD EPYC).", "r²SCAN optical spectrum in VASP, 4 runs (99 to 101 atoms): 782 to 958 s each on 16 vCPUs (AMD EPYC).", "r²SCAN response to a field in VASP (again, by damped steps, as the Born charges had missed their sum rule) (99 atoms): 3,427 s on 16 vCPUs (AMD EPYC)."]}